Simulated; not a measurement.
{"formula": "LaIr2Sb2", "space_group": "P4/nmm", "property": "orbital make-up of the electronic states", "method": {"name": "r²SCAN, with Löwdin's projections of the states", "program": "our DFT code", "known_error": "In our tests on 61 crystals, our DFT code and VASP agreed within 0.05 eV on a centre and 1 point on a share nine times in ten, but another choice of orbitals often changes a share by 10 to 60% of itself, and typically moves a centre by 0.1 eV, or by 0.3 for an early metal's d and 0.7 for a metal's p."}, "notes": ["Our DFT code projects the states on free atoms' orbitals, made orthogonal by Löwdin's method, and our own script averages over energy, so counts and shares are approximate.", "A shell's centre is the mean energy of the middle 80% of its filled states, over all its element's atoms, and its marks are the means around their 10% and 90% points. Its count includes its share of the bonds, so a formally empty shell has one too.", "Energies are from the Fermi level, and states are counted down to −12 eV, or −17 for La 5d, Sb 5s and Sb 5p. A shell may have gaps between its marks, so its centre is a mean and needn't be a level. Weight in a distant band can pull a mark far out, and the centre too.", "Densities of states are of both spins, and are converged to about 5%, except beside narrow peaks and in dips. Those at the Fermi level are averaged over about 0.1 eV, so beside a steep edge they take in its tail.", "The rest of the states lies in shells that aren't named, such as most elements' outer s, or in no orbital, as between the atoms. Most metals' empty p shells aren't projected on, so their neighbours' counts and shares take in part of that weight.", "The d shell of La is wide enough to take in part of the neighbours' states, so its weight in the filled states and at the Fermi level can be too high.", "The f shell of La is empty in the free atom, so its count is mixed in from other states, and its weight in the filled states and at the Fermi level depends much on the projection.", "These states are calculated without spin–orbit coupling, which would split Ir 5d and Sb 5p.", "The remaining notes are on the crystal's structure and ground state.", "The magnetic orders were compared without spin–orbit coupling, which is strong on Ir, and can change which is lowest.", "r²SCAN can give a metal moments that are too large, or that the real one lacks, and can choose the wrong order."], "caution": "The crystal's structure or ground state is in some doubt; see the notes after the results.", "values": {"filled_shells": {"La 5d": {"electrons_per_atom": 2.2, "centre_eV": -2.64, "lower_mark_eV": -8.1, "upper_mark_eV": -0.3}, "La 4f": {"electrons_per_atom": 0.2, "centre_eV": -1.86, "lower_mark_eV": -5.1, "upper_mark_eV": -0.2}, "Ir 5d": {"electrons_per_atom": 8.2, "centre_eV": -2.98, "lower_mark_eV": -5.2, "upper_mark_eV": -1.2}, "Sb 5s": {"electrons_per_atom": 1.5, "centre_eV": -10.51, "lower_mark_eV": -11.9, "upper_mark_eV": -5.4}, "Sb 5p": {"electrons_per_atom": 3.3, "centre_eV": -4.35, "lower_mark_eV": -6.6, "upper_mark_eV": -1.1}}, "states_at_the_fermi_level_per_eV_per_atom": 0.58, "mean_states_per_eV_per_atom_in_ranges_from_the_fermi_level": {"−1.5 to 0 eV": 0.57, "−0.3 to 0 eV": 0.57, "0 to 0.3 eV": 0.45, "0 to 1.5 eV": 0.4}, "shares_at_the_fermi_level_percent": {"Ir 5d": 35, "La 5d": 28, "Sb 5p": 20, "La 4f": 4, "Sb 5s": 4, "the rest": 8}, "states_at_the_fermi_level_per_eV_per_atom_of_its_element": {"La 5d": 0.81, "La 4f": 0.13, "Ir 5d": 0.51, "Sb 5s": 0.054, "Sb 5p": 0.29}}, "structure": {"origin_choice": 2, "cell": {"a": 4.577, "c": 10.459}, "sites": [["La", "2c", 0.25, 0.25, 0.2467], ["Ir", "2a", 0.75, 0.25, 0], ["Ir", "2c", 0.25, 0.25, 0.6207], ["Sb", "2b", 0.75, 0.25, 0.5], ["Sb", "2c", 0.25, 0.25, 0.8684]], "relaxed_in": "r²SCAN", "starting_structure": "a calculated one, made by putting other elements into a structure from the Materials Project or the Crystallography Open Database and relaxing it with the learned potential PET-OMat"}, "ground_state": {"method": "r²SCAN", "program": "our DFT code", "energy_above_hull_meV_per_atom": 21, "magnetic_order": "ferromagnetic", "kind_of_order_is_decided_in_this_method": false}, "notes_on_the_results": {"notes": ["Within 1.5 eV of the Fermi level the density of states, per eV and atom and averaged over about 0.1 eV, is highest (0.78) at the lower end of that range. Within 1.5 eV of the Fermi level it is lowest (0.31) at +0.95 eV.", "The remaining notes are on the crystal's structure and ground state.", "The magnetic order is undecided, since the lowest states are too close to rank with confidence."]}, "run_times": {"this_property": ["Our DFT code, r²SCAN single point with density of states (10 atoms, 256 k-points, 1,372-point k-mesh for the density of states, spin-polarised): 46 s on 16 vCPUs (AMD EPYC)."]}}